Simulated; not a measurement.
{"formula": "AgBiP2Se6", "space_group": "R-3", "property": "relaxed structure and ground state", "method": {"name": "LAK", "program": "VASP 6.6.1", "in_general": "The crystal is relaxed with density functional theory in VASP, a plane-wave PAW code, using LAK, a meta-GGA functional, with spin. DFT starts from a learned potential's guess (PET-MAD or PET-OMat) where that lies near the starting structure, and from the starting structure too where the guess goes far. A few collinear magnetic orders are tried wherever a moment survives, and the relaxation keeps the starting symmetry unless such an order lowers it. All this is at 0 K, for perfectly ordered crystals, without zero-point energy, spin–orbit coupling, a Hubbard U or long-range dispersion forces. VASP gives the energies, forces and stresses, and our own optimiser moves the atoms and the cell, with the stress corrected for the finite cutoff.", "caveats": ["Spin–orbit coupling, which is left out, may narrow this gap. In our tests on 266 insulators with bismuth, pooled over methods from PBE and r²SCAN to hybrids and G₀W₀, it took 0.45 eV off the gap in the median, and up to 1.7."]}, "structure": {"cell": {"a": 6.849, "c": 41.527}, "sites": [["Ag", "6c", 0, 0, 0.0964], ["Bi", "6c", 0, 0, 0.4117], ["P", "6c", 0, 0, 0.2232], ["P", "6c", 0, 0, 0.278], ["Se", "18f", -0.0089, 0.37, 0.6264], ["Se", "18f", 0.0149, 0.6393, 0.8729]], "relaxed_in": "LAK", "starting_structure": "a measured one from the Crystallography Open Database", "before_relaxation": {"space_group": "R-3", "cell": {"a": 6.652, "c": 39.615}, "sites": [["Ag", "6c", 0, 0, 0.0944], ["Bi", "6c", 0, 0, 0.412], ["P", "6c", 0, 0, 0.2221], ["P", "6c", 0, 0, 0.279], ["Se", "18f", 0.0012, 0.3761, 0.6278], ["Se", "18f", 0.0098, 0.6437, 0.8712]]}}, "values": {"volume_Å3_per_atom": 28.12, "density_g_per_cm3": 5.04, "formation_energy_eV_per_atom": -0.231, "band_gap_eV": 1.92, "least_direct_gap_eV": 1.95, "magnetic_order": "none"}, "measured": ["Measured at an unlisted temperature: a = 6.652 Å and c = 39.615 Å (Gave et al., Inorganic Chemistry, 2005; COD 4327327). The relaxed volume is 11.1% larger. In the measured cell, the relaxed fractional coordinates put every atom within 0.09 Å of its measured place."], "notes_on_the_results": {"notes": ["Relaxed AgBiP₂Se₆: space group R-3, 20 atoms in the primitive cell, 28.12 Å³ per atom, 5.04 g/cm³", "Neighbours: Ag has 6 Se (3 at 2.83 and 3 at 3.21 Å) [AgSe₆ octahedron, uneven bonds, angles 73 to 101°]. Bi has 6 Se (3 at 3.01 and 3 at 3.03 Å) [BiSe₆ octahedron, angles 80 to 96°]. P1 has 3 Se at 2.21 Å and 1 P at 2.28 Å. P2 has 3 Se at 2.20 Å and 1 P at 2.28 Å. Se1 has 1 P at 2.20 Å, 1 Bi at 3.01 Å and 1 Ag at 3.21 Å. Se2 has 1 P at 2.21 Å, 1 Ag at 2.83 Å and 1 Bi at 3.03 Å.", "The strongest bonds, judged by their lengths, form layers, and the shortest contact between those is Se–Se at 3.98 Å.", "DFT ends in this structure both from the starting structure and from a learned potential's guess.", "Formation energy: −0.231 eV per atom, from fcc Ag (space group Fm-3m), rhombohedral Bi (space group R-3m), black P (space group Cmce; measured enthalpies usually start from red P or else from white P, which lies higher) and trigonal Se (space group P3_121).", "Magnetism: no moments survive from a start with parallel spins.", "Band gap (LAK): 1.92 eV, indirect, from a point near k = (0.03, 0.13, 0) to Γ. At their nearest, the two edges' k-points lie 0.16 Å⁻¹ apart. The least direct gap is 1.95 eV, at Γ. Spin–orbit coupling, which is left out, may narrow this gap. In our tests on 266 insulators with bismuth, pooled over methods from PBE and r²SCAN to hybrids and G₀W₀, it took 0.45 eV off the gap in the median, and up to 1.7. Here k is in the reciprocal axes of the conventional cell."]}, "run_times": {"this_calculation": ["VASP, LAK single point, 2 runs (20 atoms, 16 k-points, spin-polarised, light settings): 3.3 to 3.8 min each on 4 vCPUs (AMD EPYC).", "The learned potential PET-OMat, finite-difference Hessian to precondition DFT's relaxation, 3 runs (20 atoms): 8 to 13 s each on 4 vCPUs (AMD EPYC), summing to 30 s.", "VASP, LAK relaxation, 3 runs (20 atoms): from 7.0 min (49 k-points, 3 steps) to 10 min (16 k-points, 8 steps) on 16 vCPUs, summing to 24 min.", "VASP, LAK single point with band energies (20 atoms, 25 k-points, bands at 78 k-points): 23 min on 16 vCPUs (Intel Xeon).", "Together these used 13 vCPU-hours."]}}